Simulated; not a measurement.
{"formula": "As2O3", "space_group": "P2_1", "property": "refractive index and optical absorption", "method": {"name": "r²SCAN+rVV10 by independent particles, moved to HSE06's gap, without excitons, local fields, phonons or spin–orbit coupling", "program": "dft", "known_error": "In our tests on 54 crystals with direct gaps over 1.2 eV, it missed the refractive index measured below the gap by 3% on average, while Abbe numbers were about a quarter too high, and absorption near the edge was often only half the measured."}, "notes": ["Local fields would lower the index and the absorption most for light polarised perpendicular to its layers. In our tests on four layered semiconductors, that index less the one within the layers was 0.2 to 0.6 too high, so a large birefringence may be half the real one, and a small one many times too small or of the wrong sign.", "Coordinates of k are in the reciprocal axes of the conventional cell.", "The remaining notes are on the crystal's structure and ground state.", "A crystal with this formula and space group has been made, but this one began from another, predicted structure, and needn't have the same arrangement of atoms.", "The gap in r²SCAN+rVV10 is typically 20 to 30% too narrow, by our tests."], "caution": "The crystal's structure or ground state is in some doubt; see the notes after the results.", "values": {"refractive_index_at_long_wavelengths": 1.93, "electronic_permittivity": 3.72, "refractive_index_at_589_nm": 1.97, "refractive_index_at_589_nm_by_polarisation": {"at 25° from c": 1.91, "along b": 1.99, "at 13° from a": 2.02}, "birefringence_at_long_wavelengths": 0.102, "birefringence_at_589_nm": 0.116, "abbe_number": 28, "onset_of_direct_absorption_at_1_per_μm_eV": 4.75, "onset_above_band_gap_eV": 0.15, "onset_of_direct_absorption_at_10_per_μm_eV": 5.16, "direct_absorption_at_589_nm_per_μm": 0, "efficiency_of_an_ideal_solar_cell_0.5_μm_thick_by_direct_absorption_percent": 0.0}, "measured": ["Measured on As2O3 (claudetite): refractive index 1.92 (at 589 nm, anisotropic crystal).", "Measured on As2O3 (claudetite): refractive index 1.92 (biaxial crystal).", "Measured on As2O3 (phase not stated): refractive index 1.755 (at 589 nm, cation coordination 3, mean if anisotropic).", "Measured on As2O3 (cubic (arsenolite), Fd-3m): refractive index 1.755 (single crystal, at 589 nm).", "Measured on As2O3 (isotropic, octahedral form, Fd-3m): refractive index 1.755 (at 589 nm, made by sublimation).", "Measured on As2O3 (claudetite, P21/c): size of the birefringence 0.14 (greatest minus least index)."], "structure": {"cell": {"a": 8.049, "b": 4.536, "c": 8.886, "beta": 101.8}, "sites": [["As", "2a", 0.0603, 0, 0.1257], ["As", "2a", 0.1342, 0.3475, 0.559], ["As", "2a", 0.3647, -0.0137, 0.9466], ["As", "2a", 0.4265, 0.4261, 0.3741], ["O", "2a", 0.0238, 0.3774, 0.0696], ["O", "2a", 0.0743, 0.7269, 0.5348], ["O", "2a", 0.2186, 0.3056, 0.3859], ["O", "2a", 0.281, -0.0229, 0.1199], ["O", "2a", 0.4274, 0.3662, 0.9584], ["O", "2a", 0.4552, 0.602, 0.5605]], "relaxed_in": "r²SCAN+rVV10", "starting_structure": "a calculated one from the Alexandria database"}, "ground_state": {"method": "r²SCAN+rVV10", "program": "dft", "energy_above_hull_meV_per_atom": 8, "magnetic_order": "none"}, "notes_on_the_results": {"notes": ["Every transition is moved up by 0.84 eV, which makes the least direct gap 4.75 eV, as in HSE06. The band gap in HSE06 is 4.61 eV, and without phonons nothing is absorbed between the two.", "The transition across r²SCAN+rVV10's least direct gap, at a point near k = (0.28, 0, 0.17), is weak: its Kane energy 2|p|²/m is 0.84 eV, as a mean over polarisations. The first transition at that point whose mean Kane energy is 1 eV or more lies 0.52 eV higher.", "Some polarisation reaches 1 per μm at 4.75 eV, and at 5.02 eV all of them do, a spread of 0.28 eV. The first polarisation lies at 37° from c and the last along b, 90° apart.", "Up to 12 eV, the mean ε₂, smoothed by 0.1 eV, has a peak of 4.8 at 6.8 eV.", "The onsets share the error of HSE06's gap. In our tests on crystals other than halides to which it gave 4 to 6 eV, HSE06 missed 14 measured band gaps by 0.4 eV on average, nearly always too narrow, and 28 edges of absorption by as much, either way.", "The remaining notes are on the crystal's structure and ground state.", "The crystal's relaxation moved far from the starting structure.", "The crystal lies 8 meV per atom above another structure of this formula, a measured one (COD 9009693) in space group P2_1/c."]}, "run_times": {"this_property": ["HSE06 single point with band energies (20 atoms, 16 k-points, bands at 2 k-points): 18 s on 16 vCPUs (AMD EPYC).", "r²SCAN+rVV10 single point with independent-particle optics (20 atoms, 54 k-points, 162 bands, k·p interpolation between the k-points): 56 s on 4 vCPUs (AMD EPYC).", "r²SCAN+rVV10 single point with independent-particle optics (20 atoms, 54 k-points, 1 k-point for the optics, 37 empty bands): 20 s on 16 vCPUs (AMD EPYC).", "Together these used 14 vCPU-minutes."]}}